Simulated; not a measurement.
{"formula": "NaGdTe2", "space_group": "R-3m", "property": "relaxed structure and formation energy", "method": {"name": "r²SCAN+rVV10", "program": "dft"}, "notes": ["A learned potential took the relaxation's first steps, and DFT finished it. No distortion of lower symmetry was looked for, except any that an order of spins or orbitals brings, so the crystal may be unstable against one.", "The values with spin–orbit coupling rest on a further run, with no atom moved and the spins started along c. All the others leave it out.", "The hull is built from a list of measured and predicted phases of these elements, in the same method. Most of those were relaxed by a learned potential and then loosely by DFT, which in a few left the potential's cell as it was.", "The formation energy is relative to bcc Na, ferromagnetic hcp Gd and trigonal Te.", "Its gap is called direct or indirect in the zone of the magnetic cell, which is twice as large as the crystal's primitive cell and folds its bands.", "The gap in r²SCAN+rVV10 is typically 20 to 30% too narrow, by our tests.", "With spin–orbit coupling a gap in r²SCAN+rVV10 is usually too narrow, so it needn't be nearer the real one than the gap without.", "r²SCAN+rVV10 can choose the wrong magnetic order, or give one to a crystal that really has none."], "caution": "Some of these results are doubtful; see the notes after them.", "values": {"formation_energy_eV_per_atom": -1.549, "energy_above_hull_meV_per_atom": 0, "cohesive_energy_eV_per_atom": 4.16, "band_gap_eV": 1.51, "gap_is_direct": false, "least_direct_gap_eV": 1.66, "density_g_per_cm3": 5.72, "volume_Å3_per_atom": 31.62, "magnetic_order": "antiferromagnetic", "kind_of_order_is_decided_in_this_method": true, "net_moment_μB_per_formula_unit": 0.0, "formation_energy_with_spin_orbit_eV_per_atom": -1.542, "band_gap_with_spin_orbit_eV": 1.25, "dimensions_of_bonding": 3, "is_polar": false, "nearest_neighbours_Å": {"Gd–Te": 3.11, "Na–Te": 3.22}, "neighbours": {"Na": "6 Te at 3.22 Å [NaTe₆ octahedron]", "Gd": "6 Te at 3.11 Å [GdTe₆ octahedron]", "Te": "3 Gd at 3.11 Å and 3 Na at 3.22 Å"}, "lowest_mixture_of_other_formulas": [{"formula": "Gd2Te3", "space_group": "Pnma", "share_of_atoms": 0.625, "formation_energy_eV_per_atom": -1.648, "structure_is_from": "the Materials Project"}, {"formula": "Na2Te", "space_group": "Fm-3m", "share_of_atoms": 0.375, "formation_energy_eV_per_atom": -1.104, "structure_is_from": "the Materials Project"}], "energy_above_that_mixture_meV_per_atom": -105}, "structure": {"cell": {"a": 4.438, "c": 22.241}, "sites": [["Na", "3a", 0, 0, 0], ["Gd", "3b", 0, 0, 0.5], ["Te", "6c", 0, 0, 0.2459]], "relaxed_in": "r²SCAN+rVV10", "before_relaxation": {"source": "a calculated one from the Alexandria database", "space_group": "R-3m", "cell": {"a": 4.47, "c": 22.622}, "sites": [["Na", "3a", 0, 0, 0], ["Gd", "3b", 0, 0, 0.5], ["Te", "6c", 0, 0, 0.2448]]}}, "notes_on_the_results": {"notes": ["Through its 6 Te, Na shares edges with 6 Na and 6 Gd, and corners with 6 Gd. Through its 6 Te, Gd shares edges with 6 Na and 6 Gd, and corners with 6 Na.", "Another structure of this formula, one built by analogy with a form of NaPrTe₂, in space group Fd-3m, lies 2 meV per atom above the crystal, which counts as a tie, and has nearly the same volume.", "The relaxed crystal is itself among the listed phases, one built by analogy with a form of NaSmTe₂."], "on_the_method": {"known_error": "On compounds with a large volume per atom in our tests, it missed measured formation enthalpies by 0.06 eV per atom and volumes by 1.7% on average. Its competing phases and elements may have used any of our builds. Put on one zero, their energies agreed within 0.13 meV per atom in nine of ten, but about one magnetic run in fifty ended in another state."}}, "run_times": {"relaxation_and_ground_state": ["The learned potential PET-OMat, first guess at the structure, which DFT may not use (4 atoms): 9 s on 4 vCPUs (AMD EPYC).", "r²SCAN+rVV10 single point, 10 runs (spin-polarised): from 4 s (4 atoms, 64 k-points, light settings) to 11 s (4 atoms, 338 k-points) on 4 vCPUs, summing to 63 s.", "r²SCAN+rVV10 single point (8 atoms, 196 k-points, spin-polarised): 10 s on 16 vCPUs (AMD EPYC).", "r²SCAN+rVV10 relaxation (4 atoms, 75 k-points, spin-polarised, 5 steps): 17 s on 4 vCPUs (Intel Xeon).", "r²SCAN+rVV10 single point with band energies, 2 runs (8 atoms, 196 k-points, spin-polarised): 10 s (bands at 29 k-points) and 24 s (bands at 100 k-points) on 16 vCPUs (Intel Xeon).", "r²SCAN+rVV10 single point with band energies (8 atoms, 24 k-points, bands at 11 k-points, spin-polarised): 18 s on 4 vCPUs (Intel Xeon).", "r²SCAN+rVV10+SOC single point with band energies, 2 runs (8 atoms, 24 k-points): 12 s (bands at 11 k-points) and 13 s (with a search for the band edges over many further k-points) on 16 vCPUs (AMD EPYC).", "Together these used 26 vCPU-minutes."]}}